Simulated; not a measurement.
{"material": "amorphous B₀.₇Mg₀.₃O₁.₃₅ on GaN", "family": "amorphous insulators on GaN and silicon carbide", "design": {"channel": "GaN", "host": "B", "guest": "Mg", "share": 0.3, "nitrogen": 0}, "what": "one periodic stack of amorphous B₀.₇Mg₀.₃O₁.₃₅ and GaN(0001), with two interfaces", "formula": "Ga120Mg18B42H18N120O90", "method": "Quenched from the melt with the learned potential PET-MAD, and partly relaxed in r²SCAN with the channel's inner planes held. The barriers use this stack's line-up, HSE06 edges for the channel, and dielectric-dependent PBE0 edges for the vibrating glass. The channel is two mirrored halves, whose backs are capped with hydrogen and face each other across a gap.", "check_against_measurements": {"summary": "Barriers for holes were compared with 18 photoemission values from three groups, mostly of simple oxides on GaN. A change of insulator within one group's values was 0.63 eV off, against 1.03 eV for predicting no change, but among the metal oxides alone it was hardly better than predicting no change. Barriers for electrons failed the same check (1.6 eV off, no better than no change), and oxynitrides, the interface's own dipole and the other properties are unchecked.", "properties": {"barrier for holes": {"bar": "missed, with an error in a change of 0.63 eV, where 0.5 was allowed and predicting no change gives 1.03", "least_change_taken_as_resolved": "0.65 eV"}}, "failed": {"barrier for electrons": "an error in a change of 1.63 eV, against a bar of 0.50 and 1.60 for predicting no change"}}, "known_limit": "Against 12 measured cases on GaN and SiC, ten of this method's conduction edges were within about 0.8 eV, as often high as low. MgO's was about 3 eV too low, and that of an oxide of Al and Ti 1.5 eV too high. So a change in the barrier for electrons between insulators was no better than predicting none.", "caveats": ["By our own rule, a cell is partly crystallised if its cations' strongest Bragg peak is over half a perfect crystal's. Glassy ones have 0.15 to 0.4 of it, and some lie between.", "The hybrid's gaps of these glasses can miss those of real films by about 2 eV either way. Silica's is 9.9 eV against a measured 8.9 (Afanas'ev and Stesmans, 2000), and MgO's barriers on GaN are 2.3 eV for holes and 0.1 for electrons, against a measured 1.2 and 2.8 (Supardan and colleagues, 2019)."], "quench_ps": 14.1, "partly_crystallised": false, "strongest_bragg_peak_of_the_cations": 0.151, "barriers_ev": {"electrons": 3.714, "holes": 1.972}, "r2scan_gap_at_one_k_point_ev": 1.56, "largest_force_left_ev_angstrom": 0.235, "structure_from_learned_potential": {"lattice_angstrom": [[9.567, 5.524, 0.0], [-9.567, 5.524, 0.0], [0.0, 0.0, 48.613]], "sites_fractional": [["Ga", 0.9953, 0.4987, 0.577], ["Ga", 0.1678, 0.8313, 0.5765], ["Ga", 0.9948, 0.9976, 0.5777], ["Ga", 0.1663, 0.3286, 0.5772], ["Ga", 0.3325, 0.6626, 0.576], ["Ga", 0.3256, 0.1633, 0.5759], ["Ga", 0.4962, 0.4995, 0.5753], ["Ga", 0.6702, 0.8313, 0.5778], ["Ga", 0.5013, 0.0005, 0.5779], ["Ga", 0.6601, 0.3304, 0.5775], ["Ga", 0.8316, 0.6609, 0.5758], ["Ga", 0.8296, 0.1647, 0.5745], ["N", 0.1659, 0.6634, 0.5638], ["N", 0.3351, 0.9998, 0.5643], ["N", 0.1578, 0.1602, 0.5628], ["N", 0.3294, 0.4954, 0.5627], ["N", 0.5023, 0.8332, 0.5652], ["N", 0.4952, 0.332, 0.564], ["N", 0.6667, 0.6648, 0.5637], ["N", 0.83, 0.9973, 0.5631], ["N", 0.6626, 0.1672, 0.5633], ["N", 0.8269, 0.4933, 0.5631], ["N", 0.999, 0.8312, 0.5648], ["N", 0.0003, 0.3333, 0.5651], ["Ga", 0.1666, 0.6661, 0.5237], ["Ga", 0.3342, 0.0002, 0.5239], ["Ga", 0.165, 0.1658, 0.5234], ["Ga", 0.3325, 0.4991, 0.5232], ["Ga", 0.501, 0.8339, 0.5243], ["Ga", 0.4998, 0.3332, 0.5237], ["Ga", 0.6669, 0.6669, 0.5235], ["Ga", 0.8331, 0.9992, 0.5234], ["Ga", 0.6655, 0.1669, 0.5235], ["Ga", 0.8322, 0.4985, 0.5234], ["Ga", 0.0002, 0.8338, 0.5241], ["Ga", 0.0009, 0.3339, 0.5241], ["N", 0.0, 0.5, 0.5106], ["N", 0.1667, 0.8333, 0.5106], ["N", 0.0, 0.0, 0.5106], ["N", 0.1667, 0.3333, 0.5106], ["N", 0.3333, 0.6667, 0.5106], ["N", 0.3333, 0.1667, 0.5106], ["N", 0.5, 0.5, 0.5106], ["N", 0.6667, 0.8333, 0.5106], ["N", 0.5, 0.0, 0.5106], ["N", 0.6667, 0.3333, 0.5106], ["N", 0.8333, 0.6667, 0.5106], ["N", 0.8333, 0.1667, 0.5106], ["Ga", 0.0, 0.5, 0.4703], ["Ga", 0.1667, 0.8333, 0.4703], ["Ga", 0.0, 0.0, 0.4703], ["Ga", 0.1667, 0.3333, 0.4703], ["Ga", 0.3333, 0.6667, 0.4703], ["Ga", 0.3333, 0.1667, 0.4703], ["Ga", 0.5, 0.5, 0.4703], ["Ga", 0.6667, 0.8333, 0.4703], ["Ga", 0.5, 0.0, 0.4703], ["Ga", 0.6667, 0.3333, 0.4703], ["Ga", 0.8333, 0.6667, 0.4703], ["Ga", 0.8333, 0.1667, 0.4703], ["N", 0.1667, 0.6667, 0.4571], ["N", 0.3333, 1.0, 0.4571], ["N", 0.1667, 0.1667, 0.4571], ["N", 0.3333, 0.5, 0.4571], ["N", 0.5, 0.8333, 0.4571], ["N", 0.5, 0.3333, 0.4571], ["N", 0.6667, 0.6667, 0.4571], ["N", 0.8333, 1.0, 0.4571], ["N", 0.6667, 0.1667, 0.4571], ["N", 0.8333, 0.5, 0.4571], ["N", 0.0, 0.8333, 0.4571], ["N", 1.0, 0.3333, 0.4571], ["Ga", 0.1667, 0.6667, 0.4169], ["Ga", 0.3333, 1.0, 0.4169], ["Ga", 0.1667, 0.1667, 0.4169], ["Ga", 0.3333, 0.5, 0.4169], ["Ga", 0.5, 0.8333, 0.4169], ["Ga", 0.5, 0.3333, 0.4169], ["Ga", 0.6667, 0.6667, 0.4169], ["Ga", 0.8333, 1.0, 0.4169], ["Ga", 0.6667, 0.1667, 0.4169], ["Ga", 0.8333, 0.5, 0.4169], ["Ga", 0.0, 0.8333, 0.4169], ["Ga", 1.0, 0.3333, 0.4169], ["N", 0.0, 0.5, 0.4037], ["N", 0.1667, 0.8333, 0.4037], ["N", 0.0, 0.0, 0.4037], ["N", 0.1667, 0.3333, 0.4037], ["N", 0.3333, 0.6667, 0.4037], ["N", 0.3333, 0.1667, 0.4037], ["N", 0.5, 0.5, 0.4037], ["N", 0.6667, 0.8333, 0.4037], ["N", 0.5, 0.0, 0.4037], ["N", 0.6667, 0.3333, 0.4037], ["N", 0.8333, 0.6667, 0.4037], ["N", 0.8333, 0.1667, 0.4037], ["Ga", 0.0, 0.5, 0.3635], ["Ga", 0.1667, 0.8333, 0.3635], ["Ga", 0.0, 0.0, 0.3635], ["Ga", 0.1667, 0.3333, 0.3635], ["Ga", 0.3333, 0.6667, 0.3635], ["Ga", 0.3333, 0.1667, 0.3635], ["Ga", 0.5, 0.5, 0.3635], ["Ga", 0.6667, 0.8333, 0.3635], ["Ga", 0.5, 0.0, 0.3635], ["Ga", 0.6667, 0.3333, 0.3635], ["Ga", 0.8333, 0.6667, 0.3635], ["Ga", 0.8333, 0.1667, 0.3635], ["N", 0.1667, 0.6667, 0.3503], ["N", 0.3333, 1.0, 0.3503], ["N", 0.1667, 0.1667, 0.3503], ["N", 0.3333, 0.5, 0.3503], ["N", 0.5, 0.8333, 0.3503], ["N", 0.5, 0.3333, 0.3503], ["N", 0.6667, 0.6667, 0.3503], ["N", 0.8333, 1.0, 0.3503], ["N", 0.6667, 0.1667, 0.3503], ["N", 0.8333, 0.5, 0.3503], ["N", 0.0, 0.8333, 0.3503], ["N", 1.0, 0.3333, 0.3503], ["H", 0.3333, 1.0, 0.3293], ["H", 0.1667, 0.1667, 0.3293], ["H", 0.3333, 0.5, 0.3293], ["H", 0.5, 0.8333, 0.3293], ["H", 0.6667, 0.6667, 0.3293], ["H", 0.6667, 0.1667, 0.3293], ["H", 0.8333, 0.5, 0.3293], ["H", 0.0, 0.8333, 0.3293], ["H", 1.0, 0.3333, 0.3293], ["Ga", 0.9957, 0.4933, 0.0001], ["Ga", 0.1619, 0.8238, 0.0004], ["Ga", 0.0038, 0.0019, 0.0016], ["Ga", 0.1752, 0.3415, 0.9995], ["Ga", 0.3331, 0.671, 0.003], ["Ga", 0.3315, 0.1644, 0.0011], ["Ga", 0.4992, 0.5022, 0.9987], ["Ga", 0.6662, 0.8364, 0.9985], ["Ga", 0.5084, 0.0024, 0.0011], ["Ga", 0.665, 0.328, 0.0005], ["Ga", 0.8285, 0.6703, 0.9988], ["Ga", 0.8388, 0.1702, 0.0004], ["N", 0.16, 0.6597, 0.0146], ["N", 0.3327, 0.9974, 0.0113], ["N", 0.1704, 0.1706, 0.0128], ["N", 0.3384, 0.5062, 0.0139], ["N", 0.5028, 0.8367, 0.0145], ["N", 0.4967, 0.3326, 0.0122], ["N", 0.6631, 0.6672, 0.0127], ["N", 0.8368, 0.0019, 0.0129], ["N", 0.6715, 0.1676, 0.0147], ["N", 0.8293, 0.5, 0.0121], ["N", 0.0005, 0.8325, 0.0132], ["N", 0.0075, 0.3352, 0.0137], ["Ga", 0.1653, 0.6651, 0.0541], ["Ga", 0.3333, 0.9993, 0.0531], ["Ga", 0.167, 0.1677, 0.0536], ["Ga", 0.3344, 0.5006, 0.0536], ["Ga", 0.5014, 0.834, 0.0539], ["Ga", 0.5, 0.3342, 0.0532], ["Ga", 0.6661, 0.6669, 0.0528], ["Ga", 0.833, 0.0, 0.0531], ["Ga", 0.6678, 0.167, 0.054], ["Ga", 0.8331, 0.5006, 0.0528], ["Ga", 0.9996, 0.8325, 0.0534], ["Ga", 0.0013, 0.3339, 0.0535], ["N", 0.0, 0.5, 0.0666], ["N", 0.1667, 0.8333, 0.0666], ["N", 0.0, 0.0, 0.0666], ["N", 0.1667, 0.3333, 0.0666], ["N", 0.3333, 0.6667, 0.0666], ["N", 0.3333, 0.1667, 0.0666], ["N", 0.5, 0.5, 0.0666], ["N", 0.6667, 0.8333, 0.0666], ["N", 0.5, 0.0, 0.0666], ["N", 0.6667, 0.3333, 0.0666], ["N", 0.8333, 0.6667, 0.0666], ["N", 0.8333, 0.1667, 0.0666], ["Ga", 0.0, 0.5, 0.1068], ["Ga", 0.1667, 0.8333, 0.1068], ["Ga", 0.0, 0.0, 0.1068], ["Ga", 0.1667, 0.3333, 0.1068], ["Ga", 0.3333, 0.6667, 0.1068], ["Ga", 0.3333, 0.1667, 0.1068], ["Ga", 0.5, 0.5, 0.1068], ["Ga", 0.6667, 0.8333, 0.1068], ["Ga", 0.5, 0.0, 0.1068], ["Ga", 0.6667, 0.3333, 0.1068], ["Ga", 0.8333, 0.6667, 0.1068], ["Ga", 0.8333, 0.1667, 0.1068], ["N", 0.1667, 0.6667, 0.12], ["N", 0.3333, 1.0, 0.12], ["N", 0.1667, 0.1667, 0.12], ["N", 0.3333, 0.5, 0.12], ["N", 0.5, 0.8333, 0.12], ["N", 0.5, 0.3333, 0.12], ["N", 0.6667, 0.6667, 0.12], ["N", 0.8333, 1.0, 0.12], ["N", 0.6667, 0.1667, 0.12], ["N", 0.8333, 0.5, 0.12], ["N", 0.0, 0.8333, 0.12], ["N", 1.0, 0.3333, 0.12], ["Ga", 0.1667, 0.6667, 0.1603], ["Ga", 0.3333, 1.0, 0.1603], ["Ga", 0.1667, 0.1667, 0.1603], ["Ga", 0.3333, 0.5, 0.1603], ["Ga", 0.5, 0.8333, 0.1603], ["Ga", 0.5, 0.3333, 0.1603], ["Ga", 0.6667, 0.6667, 0.1603], ["Ga", 0.8333, 1.0, 0.1603], ["Ga", 0.6667, 0.1667, 0.1603], ["Ga", 0.8333, 0.5, 0.1603], ["Ga", 0.0, 0.8333, 0.1603], ["Ga", 1.0, 0.3333, 0.1603], ["N", 0.0, 0.5, 0.1734], ["N", 0.1667, 0.8333, 0.1734], ["N", 0.0, 0.0, 0.1734], ["N", 0.1667, 0.3333, 0.1734], ["N", 0.3333, 0.6667, 0.1734], ["N", 0.3333, 0.1667, 0.1734], ["N", 0.5, 0.5, 0.1734], ["N", 0.6667, 0.8333, 0.1734], ["N", 0.5, 0.0, 0.1734], ["N", 0.6667, 0.3333, 0.1734], ["N", 0.8333, 0.6667, 0.1734], ["N", 0.8333, 0.1667, 0.1734], ["Ga", 0.0, 0.5, 0.2137], ["Ga", 0.1667, 0.8333, 0.2137], ["Ga", 0.0, 0.0, 0.2137], ["Ga", 0.1667, 0.3333, 0.2137], ["Ga", 0.3333, 0.6667, 0.2137], ["Ga", 0.3333, 0.1667, 0.2137], ["Ga", 0.5, 0.5, 0.2137], ["Ga", 0.6667, 0.8333, 0.2137], ["Ga", 0.5, 0.0, 0.2137], ["Ga", 0.6667, 0.3333, 0.2137], ["Ga", 0.8333, 0.6667, 0.2137], ["Ga", 0.8333, 0.1667, 0.2137], ["N", 0.1667, 0.6667, 0.2269], ["N", 0.3333, 1.0, 0.2269], ["N", 0.1667, 0.1667, 0.2269], ["N", 0.3333, 0.5, 0.2269], ["N", 0.5, 0.8333, 0.2269], ["N", 0.5, 0.3333, 0.2269], ["N", 0.6667, 0.6667, 0.2269], ["N", 0.8333, 1.0, 0.2269], ["N", 0.6667, 0.1667, 0.2269], ["N", 0.8333, 0.5, 0.2269], ["N", 0.0, 0.8333, 0.2269], ["N", 1.0, 0.3333, 0.2269], ["H", 0.3333, 1.0, 0.2479], ["H", 0.1667, 0.1667, 0.2479], ["H", 0.3333, 0.5, 0.2479], ["H", 0.5, 0.8333, 0.2479], ["H", 0.6667, 0.6667, 0.2479], ["H", 0.6667, 0.1667, 0.2479], ["H", 0.8333, 0.5, 0.2479], ["H", 0.0, 0.8333, 0.2479], ["H", 1.0, 0.3333, 0.2479], ["O", 0.4785, 0.4938, 0.9598], ["O", 0.6611, 0.2947, 0.7683], ["O", 0.7555, 0.1184, 0.8195], ["O", 0.5608, 0.0733, 0.7429], ["O", 0.01, 0.6836, 0.9076], ["O", 0.3392, 0.5177, 0.925], ["O", 0.9609, 0.9971, 0.6153], ["O", 0.022, 0.0019, 0.9635], ["O", 0.4253, 0.9068, 0.8705], ["O", 0.8333, 0.6351, 0.6142], ["B", 0.8351, 0.0562, 0.8189], ["B", 0.2607, 0.7643, 0.9519], ["O", 0.666, 0.511, 0.7039], ["Mg", 0.6388, 0.5601, 0.9279], ["Mg", 0.1262, 0.4896, 0.8602], ["Mg", 0.4705, 0.9796, 0.6579], ["O", 0.362, 0.2244, 0.6947], ["O", 0.4823, 0.4735, 0.8947], ["B", 0.8342, 0.9382, 0.6268], ["B", 0.6669, 0.6302, 0.6973], ["B", 0.1506, 0.0286, 0.8927], ["O", 0.4622, 0.285, 0.8658], ["O", 0.9682, 0.863, 0.7291], ["O", 0.1295, 0.0921, 0.7415], ["O", 0.9598, 0.4655, 0.9618], ["O", 0.614, 0.2767, 0.9646], ["O", 0.403, 0.686, 0.728], ["O", 0.9238, 0.4704, 0.884], ["B", 0.3187, 0.8124, 0.8504], ["O", 0.2526, 0.9254, 0.785], ["O", 0.904, 0.1943, 0.6802], ["B", 0.5247, 0.2917, 0.7717], ["B", 0.1542, 0.7994, 0.6384], ["Mg", 0.4715, 0.1617, 0.7166], ["Mg", 0.1222, 0.9404, 0.7644], ["B", 0.0259, 0.8058, 0.7118], ["O", 0.4456, 0.2545, 0.7484], ["O", 0.4768, 0.1417, 0.9285], ["Mg", 0.9367, 0.1075, 0.8771], ["Mg", 0.5899, 0.3377, 0.8303], ["O", 0.6905, 0.7406, 0.9139], ["O", 0.8206, 0.985, 0.654], ["O", 0.9508, 0.0403, 0.7062], ["O", 0.0893, 0.9996, 0.9194], ["O", 0.1894, 0.6879, 0.7205], ["O", 0.2029, 0.8379, 0.613], ["B", 0.1296, 0.0429, 0.9454], ["B", 0.3637, 0.4977, 0.8977], ["O", 0.3356, 0.8661, 0.825], ["O", 0.2896, 0.4951, 0.8767], ["B", 0.6661, 0.1047, 0.8406], ["O", 0.6124, 0.6899, 0.716], ["O", 0.2139, 0.7004, 0.8618], ["Mg", 0.2765, 0.4155, 0.6798], ["Mg", 0.1459, 0.1191, 0.8357], ["Mg", 0.5076, 0.8481, 0.9415], ["O", 0.6607, 0.2981, 0.6963], ["O", 0.2137, 0.2887, 0.8153], ["O", 0.397, 0.4767, 0.7128], ["O", 0.5426, 0.0198, 0.6164], ["B", 0.3709, 0.2274, 0.6677], ["B", 0.6575, 0.4103, 0.6865], ["O", 0.2591, 0.0314, 0.8286], ["O", 0.2878, 0.6189, 0.6848], ["O", 0.3562, 0.645, 0.6128], ["B", 0.8735, 0.9025, 0.7922], ["O", 0.1464, 0.7706, 0.9631], ["O", 0.0024, 0.474, 0.7033], ["Mg", 0.8355, 0.8676, 0.9427], ["O", 0.4987, 0.8149, 0.666], ["O", 0.6274, 0.3134, 0.6152], ["O", 0.5318, 0.0262, 0.9629], ["O", 0.1277, 0.2791, 0.7016], ["O", 0.888, 0.3175, 0.922], ["Mg", 0.9496, 0.6331, 0.9456], ["O", 0.7837, 0.1988, 0.7394], ["B", 0.4668, 0.6096, 0.7205], ["B", 0.4375, 0.3345, 0.8886], ["B", 0.3715, 0.1702, 0.9298], ["O", 0.6945, 0.1092, 0.6541], ["O", 0.5028, 0.534, 0.6136], ["B", 0.3447, 0.4596, 0.9495], ["O", 0.7132, 0.7029, 0.6737], ["O", 0.1089, 0.0939, 0.875], ["O", 0.7998, 0.1469, 0.6116], ["B", 0.8111, 0.0993, 0.6619], ["Mg", 0.3951, 0.0813, 0.8596], ["O", 0.5847, 0.1602, 0.8411], ["B", 0.9416, 0.6158, 0.6241], ["O", 0.9711, 0.6671, 0.7122], ["B", 0.8962, 0.5569, 0.901], ["O", 0.9532, 0.8571, 0.7876], ["O", 0.6733, 0.9915, 0.709], ["O", 0.3141, 0.8113, 0.9271], ["O", 0.2545, 0.8637, 0.659], ["Mg", 0.6762, 0.8538, 0.6862], ["O", 0.8251, 0.9785, 0.9057], ["O", 0.4996, 0.325, 0.7962], ["O", 0.9824, 0.2994, 0.8789], ["O", 0.9768, 0.5255, 0.6135], ["Mg", 0.2014, 0.7943, 0.8958], ["B", 0.2507, 0.3348, 0.7912], ["B", 0.4185, 0.5818, 0.6246], ["O", 0.8248, 0.6902, 0.9615], ["O", 0.7137, 0.8271, 0.616], ["B", 0.6707, 0.2011, 0.7537], ["B", 0.556, 0.9297, 0.8775], ["B", 0.9282, 0.3572, 0.8954], ["O", 0.3388, 0.7198, 0.9668], ["O", 0.9358, 0.0691, 0.8354], ["B", 0.2781, 0.9422, 0.8116], ["O", 0.7878, 0.473, 0.8289], ["O", 0.1413, 0.9011, 0.6978], ["B", 0.0515, 0.6025, 0.7111], ["B", 0.7028, 0.8593, 0.9045], ["O", 0.2913, 0.1653, 0.6122], ["O", 0.0202, 0.7036, 0.6456], ["O", 0.4626, 0.1958, 0.6525], ["O", 0.6702, 0.0208, 0.8625], ["O", 0.6688, 0.8571, 0.9619], ["B", 0.4023, 0.6816, 0.6674], ["B", 0.6687, 0.066, 0.7286], ["Mg", 0.8384, 0.3071, 0.7032], ["O", 0.2398, 0.9823, 0.8868], ["O", 0.5737, 0.8613, 0.8995], ["O", 0.8614, 0.2121, 0.9642], ["O", 0.3535, 0.2483, 0.9109], ["B", 0.2929, 0.6659, 0.7123], ["O", 0.7772, 0.5125, 0.9152], ["O", 0.0126, 0.4675, 0.8271], ["O", 0.7953, 0.9566, 0.796], ["B", 0.5479, 0.1495, 0.9527], ["O", 0.2239, 0.3746, 0.9632], ["B", 0.6784, 0.0952, 0.6248], ["B", 0.9, 0.4695, 0.8281], ["B", 0.5783, 0.309, 0.6402], ["Mg", 0.2949, 0.2901, 0.733], ["Mg", 0.6808, 0.6229, 0.637], ["B", 0.004, 0.1748, 0.6964], ["B", 0.0228, 0.0091, 0.7253], ["B", 0.259, 0.9133, 0.6857], ["O", 0.2713, 0.3766, 0.7668], ["O", 0.2737, 0.1193, 0.953], ["O", 0.6447, 0.4293, 0.6577], ["O", 0.4137, 0.5747, 0.6536], ["O", 0.1996, 0.3256, 0.6144], ["O", 0.2936, 0.277, 0.6533], ["B", 0.258, 0.2526, 0.6248], ["O", 0.3889, 0.9871, 0.6951], ["B", 0.904, 0.3307, 0.9497]]}, "structure_after_r2scan": {"lattice_angstrom": [[9.567, 5.524, 0.0], [-9.567, 5.524, 0.0], [0.0, 0.0, 48.613]], "sites_fractional": [["Ga", 0.9977, 0.4996, 0.5771], ["Ga", 0.1699, 0.8326, 0.5768], ["Ga", 0.9975, 0.9994, 0.5777], ["Ga", 0.1696, 0.3303, 0.5778], ["Ga", 0.3351, 0.6644, 0.5765], ["Ga", 0.3286, 0.1652, 0.5763], ["Ga", 0.499, 0.502, 0.5759], ["Ga", 0.6733, 0.8333, 0.578], ["Ga", 0.5036, 0.0016, 0.5781], ["Ga", 0.6624, 0.3313, 0.5776], ["Ga", 0.8345, 0.6621, 0.576], ["Ga", 0.8319, 0.1662, 0.5745], ["N", 0.1684, 0.6649, 0.564], ["N", 0.3373, 0.0014, 0.5645], ["N", 0.1609, 0.1623, 0.563], ["N", 0.3322, 0.4973, 0.563], ["N", 0.5049, 0.8344, 0.5653], ["N", 0.4979, 0.3343, 0.5643], ["N", 0.6695, 0.6666, 0.5639], ["N", 0.8324, 0.999, 0.563], ["N", 0.6645, 0.1683, 0.5632], ["N", 0.8292, 0.4944, 0.5632], ["N", 0.0013, 0.8327, 0.5648], ["N", 0.0033, 0.3347, 0.5652], ["Ga", 0.167, 0.6663, 0.5239], ["Ga", 0.3345, 0.0004, 0.5241], ["Ga", 0.1654, 0.1661, 0.5236], ["Ga", 0.3328, 0.4992, 0.5234], ["Ga", 0.5013, 0.834, 0.5244], ["Ga", 0.5001, 0.3336, 0.5239], ["Ga", 0.6672, 0.667, 0.5237], ["Ga", 0.8332, 0.9993, 0.5235], ["Ga", 0.6656, 0.167, 0.5235], ["Ga", 0.8324, 0.4987, 0.5235], ["Ga", 0.0004, 0.8339, 0.5241], ["Ga", 0.0015, 0.3342, 0.5242], ["N", 0.0, 0.5, 0.5106], ["N", 0.1667, 0.8333, 0.5106], ["N", 0.0, 0.0, 0.5106], ["N", 0.1667, 0.3333, 0.5106], ["N", 0.3333, 0.6667, 0.5106], ["N", 0.3333, 0.1667, 0.5106], ["N", 0.5, 0.5, 0.5106], ["N", 0.6667, 0.8333, 0.5106], ["N", 0.5, 0.0, 0.5106], ["N", 0.6667, 0.3333, 0.5106], ["N", 0.8333, 0.6667, 0.5106], ["N", 0.8333, 0.1667, 0.5106], ["Ga", 0.0, 0.5, 0.4703], ["Ga", 0.1667, 0.8333, 0.4703], ["Ga", 0.0, 0.0, 0.4703], ["Ga", 0.1667, 0.3333, 0.4703], ["Ga", 0.3333, 0.6667, 0.4703], ["Ga", 0.3333, 0.1667, 0.4703], ["Ga", 0.5, 0.5, 0.4703], ["Ga", 0.6667, 0.8333, 0.4703], ["Ga", 0.5, 0.0, 0.4703], ["Ga", 0.6667, 0.3333, 0.4703], ["Ga", 0.8333, 0.6667, 0.4703], ["Ga", 0.8333, 0.1667, 0.4703], ["N", 0.1667, 0.6667, 0.4571], ["N", 0.3333, 1.0, 0.4571], ["N", 0.1667, 0.1667, 0.4571], ["N", 0.3333, 0.5, 0.4571], ["N", 0.5, 0.8333, 0.4571], ["N", 0.5, 0.3333, 0.4571], ["N", 0.6667, 0.6667, 0.4571], ["N", 0.8333, 1.0, 0.4571], ["N", 0.6667, 0.1667, 0.4571], ["N", 0.8333, 0.5, 0.4571], ["N", 0.0, 0.8333, 0.4571], ["N", 1.0, 0.3333, 0.4571], ["Ga", 0.1667, 0.6667, 0.4169], ["Ga", 0.3333, 1.0, 0.4169], ["Ga", 0.1667, 0.1667, 0.4169], ["Ga", 0.3333, 0.5, 0.4169], ["Ga", 0.5, 0.8333, 0.4169], ["Ga", 0.5, 0.3333, 0.4169], ["Ga", 0.6667, 0.6667, 0.4169], ["Ga", 0.8333, 1.0, 0.4169], ["Ga", 0.6667, 0.1667, 0.4169], ["Ga", 0.8333, 0.5, 0.4169], ["Ga", 0.0, 0.8333, 0.4169], ["Ga", 1.0, 0.3333, 0.4169], ["N", 0.0, 0.5, 0.4037], ["N", 0.1667, 0.8333, 0.4037], ["N", 0.0, 0.0, 0.4037], ["N", 0.1667, 0.3333, 0.4037], ["N", 0.3333, 0.6667, 0.4037], ["N", 0.3333, 0.1667, 0.4037], ["N", 0.5, 0.5, 0.4037], ["N", 0.6667, 0.8333, 0.4037], ["N", 0.5, 0.0, 0.4037], ["N", 0.6667, 0.3333, 0.4037], ["N", 0.8333, 0.6667, 0.4037], ["N", 0.8333, 0.1667, 0.4037], ["Ga", 0.0, 0.5, 0.3635], ["Ga", 0.1667, 0.8333, 0.3635], ["Ga", 0.0, 0.0, 0.3635], ["Ga", 0.1667, 0.3333, 0.3635], ["Ga", 0.3333, 0.6667, 0.3635], ["Ga", 0.3333, 0.1667, 0.3635], ["Ga", 0.5, 0.5, 0.3635], ["Ga", 0.6667, 0.8333, 0.3635], ["Ga", 0.5, 0.0, 0.3635], ["Ga", 0.6667, 0.3333, 0.3635], ["Ga", 0.8333, 0.6667, 0.3635], ["Ga", 0.8333, 0.1667, 0.3635], ["N", 0.1667, 0.6667, 0.3503], ["N", 0.3333, 1.0, 0.3503], ["N", 0.1667, 0.1667, 0.3503], ["N", 0.3333, 0.5, 0.3503], ["N", 0.5, 0.8333, 0.3503], ["N", 0.5, 0.3333, 0.3503], ["N", 0.6667, 0.6667, 0.3503], ["N", 0.8333, 1.0, 0.3503], ["N", 0.6667, 0.1667, 0.3503], ["N", 0.8333, 0.5, 0.3503], ["N", 0.0, 0.8333, 0.3503], ["N", 1.0, 0.3333, 0.3503], ["H", 0.3333, 1.0, 0.3293], ["H", 0.1667, 0.1667, 0.3293], ["H", 0.3333, 0.5, 0.3293], ["H", 0.5, 0.8333, 0.3293], ["H", 0.6667, 0.6667, 0.3293], ["H", 0.6667, 0.1667, 0.3293], ["H", 0.8333, 0.5, 0.3293], ["H", 0.0, 0.8333, 0.3293], ["H", 1.0, 0.3333, 0.3293], ["Ga", 0.9942, 0.4924, 0.0002], ["Ga", 0.1593, 0.8223, 1.0], ["Ga", 0.0007, 0.0001, 0.0009], ["Ga", 0.1733, 0.3401, 0.9994], ["Ga", 0.3307, 0.67, 0.0031], ["Ga", 0.3307, 0.164, 0.0025], ["Ga", 0.4972, 0.5015, 0.9985], ["Ga", 0.6636, 0.8349, 0.9981], ["Ga", 0.506, 0.0012, 0.0006], ["Ga", 0.6617, 0.3262, 0.0002], ["Ga", 0.827, 0.669, 0.9984], ["Ga", 0.8367, 0.1695, 0.0002], ["N", 0.1581, 0.6592, 0.0147], ["N", 0.3306, 0.9957, 0.0115], ["N", 0.1677, 0.1688, 0.0128], ["N", 0.3366, 0.5052, 0.0139], ["N", 0.5009, 0.8361, 0.0143], ["N", 0.4958, 0.3332, 0.0127], ["N", 0.6617, 0.6665, 0.0125], ["N", 0.8343, 0.0007, 0.0126], ["N", 0.6691, 0.1663, 0.0145], ["N", 0.8272, 0.4985, 0.012], ["N", 0.999, 0.8319, 0.013], ["N", 0.0058, 0.334, 0.0137], ["Ga", 0.165, 0.6651, 0.054], ["Ga", 0.333, 0.9986, 0.0531], ["Ga", 0.1661, 0.1673, 0.0535], ["Ga", 0.3342, 0.5006, 0.0535], ["Ga", 0.5014, 0.8341, 0.0537], ["Ga", 0.5002, 0.3346, 0.0533], ["Ga", 0.6659, 0.6669, 0.0526], ["Ga", 0.8326, 0.9999, 0.0528], ["Ga", 0.6675, 0.1668, 0.0538], ["Ga", 0.8326, 0.5004, 0.0526], ["Ga", 0.9994, 0.8324, 0.0531], ["Ga", 0.0011, 0.3337, 0.0534], ["N", 0.0, 0.5, 0.0666], ["N", 0.1667, 0.8333, 0.0666], ["N", 0.0, 0.0, 0.0666], ["N", 0.1667, 0.3333, 0.0666], ["N", 0.3333, 0.6667, 0.0666], ["N", 0.3333, 0.1667, 0.0666], ["N", 0.5, 0.5, 0.0666], ["N", 0.6667, 0.8333, 0.0666], ["N", 0.5, 0.0, 0.0666], ["N", 0.6667, 0.3333, 0.0666], ["N", 0.8333, 0.6667, 0.0666], ["N", 0.8333, 0.1667, 0.0666], ["Ga", 0.0, 0.5, 0.1068], ["Ga", 0.1667, 0.8333, 0.1068], ["Ga", 0.0, 0.0, 0.1068], ["Ga", 0.1667, 0.3333, 0.1068], ["Ga", 0.3333, 0.6667, 0.1068], ["Ga", 0.3333, 0.1667, 0.1068], ["Ga", 0.5, 0.5, 0.1068], ["Ga", 0.6667, 0.8333, 0.1068], ["Ga", 0.5, 0.0, 0.1068], ["Ga", 0.6667, 0.3333, 0.1068], ["Ga", 0.8333, 0.6667, 0.1068], ["Ga", 0.8333, 0.1667, 0.1068], ["N", 0.1667, 0.6667, 0.12], ["N", 0.3333, 1.0, 0.12], ["N", 0.1667, 0.1667, 0.12], ["N", 0.3333, 0.5, 0.12], ["N", 0.5, 0.8333, 0.12], ["N", 0.5, 0.3333, 0.12], ["N", 0.6667, 0.6667, 0.12], ["N", 0.8333, 1.0, 0.12], ["N", 0.6667, 0.1667, 0.12], ["N", 0.8333, 0.5, 0.12], ["N", 0.0, 0.8333, 0.12], ["N", 1.0, 0.3333, 0.12], ["Ga", 0.1667, 0.6667, 0.1603], ["Ga", 0.3333, 1.0, 0.1603], ["Ga", 0.1667, 0.1667, 0.1603], ["Ga", 0.3333, 0.5, 0.1603], ["Ga", 0.5, 0.8333, 0.1603], ["Ga", 0.5, 0.3333, 0.1603], ["Ga", 0.6667, 0.6667, 0.1603], ["Ga", 0.8333, 1.0, 0.1603], ["Ga", 0.6667, 0.1667, 0.1603], ["Ga", 0.8333, 0.5, 0.1603], ["Ga", 0.0, 0.8333, 0.1603], ["Ga", 1.0, 0.3333, 0.1603], ["N", 0.0, 0.5, 0.1734], ["N", 0.1667, 0.8333, 0.1734], ["N", 0.0, 0.0, 0.1734], ["N", 0.1667, 0.3333, 0.1734], ["N", 0.3333, 0.6667, 0.1734], ["N", 0.3333, 0.1667, 0.1734], ["N", 0.5, 0.5, 0.1734], ["N", 0.6667, 0.8333, 0.1734], ["N", 0.5, 0.0, 0.1734], ["N", 0.6667, 0.3333, 0.1734], ["N", 0.8333, 0.6667, 0.1734], ["N", 0.8333, 0.1667, 0.1734], ["Ga", 0.0, 0.5, 0.2137], ["Ga", 0.1667, 0.8333, 0.2137], ["Ga", 0.0, 0.0, 0.2137], ["Ga", 0.1667, 0.3333, 0.2137], ["Ga", 0.3333, 0.6667, 0.2137], ["Ga", 0.3333, 0.1667, 0.2137], ["Ga", 0.5, 0.5, 0.2137], ["Ga", 0.6667, 0.8333, 0.2137], ["Ga", 0.5, 0.0, 0.2137], ["Ga", 0.6667, 0.3333, 0.2137], ["Ga", 0.8333, 0.6667, 0.2137], ["Ga", 0.8333, 0.1667, 0.2137], ["N", 0.1667, 0.6667, 0.2269], ["N", 0.3333, 1.0, 0.2269], ["N", 0.1667, 0.1667, 0.2269], ["N", 0.3333, 0.5, 0.2269], ["N", 0.5, 0.8333, 0.2269], ["N", 0.5, 0.3333, 0.2269], ["N", 0.6667, 0.6667, 0.2269], ["N", 0.8333, 1.0, 0.2269], ["N", 0.6667, 0.1667, 0.2269], ["N", 0.8333, 0.5, 0.2269], ["N", 0.0, 0.8333, 0.2269], ["N", 1.0, 0.3333, 0.2269], ["H", 0.3333, 1.0, 0.2479], ["H", 0.1667, 0.1667, 0.2479], ["H", 0.3333, 0.5, 0.2479], ["H", 0.5, 0.8333, 0.2479], ["H", 0.6667, 0.6667, 0.2479], ["H", 0.6667, 0.1667, 0.2479], ["H", 0.8333, 0.5, 0.2479], ["H", 0.0, 0.8333, 0.2479], ["H", 1.0, 0.3333, 0.2479], ["O", 0.473, 0.489, 0.9598], ["O", 0.6401, 0.2857, 0.768], ["O", 0.7288, 0.0988, 0.8171], ["O", 0.5598, 0.0657, 0.7438], ["O", 0.0004, 0.6439, 0.9065], ["O", 0.3343, 0.5058, 0.924], ["O", 0.9672, 0.0052, 0.615], ["O", 0.0086, 0.9964, 0.9629], ["O", 0.3979, 0.8708, 0.87], ["O", 0.8396, 0.6384, 0.6144], ["B", 0.8314, 0.0661, 0.8153], ["B", 0.2522, 0.7557, 0.9517], ["O", 0.6816, 0.5147, 0.7038], ["Mg", 0.6282, 0.5462, 0.9275], ["Mg", 0.1261, 0.4555, 0.8566], ["Mg", 0.478, 0.9783, 0.6583], ["O", 0.3677, 0.2204, 0.6949], ["O", 0.4756, 0.4499, 0.8956], ["B", 0.8405, 0.9462, 0.6266], ["B", 0.682, 0.634, 0.6972], ["B", 0.1244, 0.9936, 0.8919], ["O", 0.4471, 0.2604, 0.8655], ["O", 0.9494, 0.8466, 0.7232], ["O", 0.1277, 0.0748, 0.7362], ["O", 0.9585, 0.4625, 0.9623], ["O", 0.6003, 0.2699, 0.9649], ["O", 0.4176, 0.6773, 0.7325], ["O", 0.8796, 0.4262, 0.8831], ["B", 0.298, 0.7743, 0.8487], ["O", 0.2778, 0.9224, 0.7836], ["O", 0.9084, 0.2009, 0.6803], ["B", 0.4976, 0.2574, 0.7733], ["B", 0.1581, 0.7985, 0.6389], ["Mg", 0.4725, 0.1518, 0.7163], ["Mg", 0.2228, 0.0362, 0.7663], ["B", 0.0271, 0.7898, 0.714], ["O", 0.4067, 0.2023, 0.7509], ["O", 0.4657, 0.1367, 0.9281], ["Mg", 0.925, 0.0875, 0.8752], ["Mg", 0.5706, 0.3049, 0.8313], ["O", 0.6823, 0.7282, 0.9133], ["O", 0.8272, 0.9951, 0.6533], ["O", 0.9492, 0.0368, 0.7032], ["O", 0.062, 0.9745, 0.9187], ["O", 0.2069, 0.6846, 0.7259], ["O", 0.2026, 0.8401, 0.6133], ["B", 0.1112, 0.0259, 0.9441], ["B", 0.3601, 0.48, 0.8972], ["O", 0.3203, 0.8222, 0.8228], ["O", 0.291, 0.4755, 0.8752], ["B", 0.6369, 0.0687, 0.8388], ["O", 0.622, 0.688, 0.7156], ["O", 0.1933, 0.662, 0.86], ["Mg", 0.2858, 0.4236, 0.6805], ["Mg", 0.121, 0.0691, 0.8325], ["Mg", 0.4977, 0.8398, 0.9409], ["O", 0.6679, 0.2975, 0.6974], ["O", 0.193, 0.261, 0.8172], ["O", 0.4059, 0.4712, 0.7141], ["O", 0.5464, 0.0204, 0.6164], ["B", 0.3795, 0.2299, 0.6679], ["B", 0.6682, 0.4109, 0.6868], ["O", 0.2475, 0.9909, 0.8292], ["O", 0.3112, 0.632, 0.6886], ["O", 0.3603, 0.6493, 0.6134], ["B", 0.9527, 0.0095, 0.7874], ["O", 0.1398, 0.765, 0.9629], ["O", 0.0232, 0.4689, 0.7087], ["Mg", 0.8264, 0.8604, 0.9415], ["O", 0.5191, 0.8233, 0.6675], ["O", 0.6354, 0.3144, 0.6154], ["O", 0.5213, 0.0203, 0.9623], ["O", 0.1337, 0.2753, 0.7002], ["O", 0.92, 0.3242, 0.9223], ["Mg", 0.941, 0.6229, 0.9446], ["O", 0.7821, 0.2029, 0.742], ["B", 0.4796, 0.6045, 0.7221], ["B", 0.4214, 0.3102, 0.8881], ["B", 0.351, 0.1508, 0.9284], ["O", 0.6988, 0.1165, 0.6539], ["O", 0.509, 0.5411, 0.6143], ["B", 0.3394, 0.4526, 0.9492], ["O", 0.7291, 0.7092, 0.6738], ["O", 0.0806, 0.0486, 0.8722], ["O", 0.8035, 0.152, 0.6116], ["B", 0.8159, 0.1079, 0.6616], ["Mg", 0.3732, 0.0521, 0.8613], ["O", 0.5556, 0.1238, 0.8412], ["B", 0.9463, 0.6165, 0.6244], ["O", 0.9833, 0.6548, 0.719], ["B", 0.8762, 0.5235, 0.9011], ["O", 0.0487, 0.9828, 0.7904], ["O", 0.6867, 0.9952, 0.7114], ["O", 0.3031, 0.797, 0.9265], ["O", 0.261, 0.8604, 0.6591], ["Mg", 0.7035, 0.8654, 0.6885], ["O", 0.8061, 0.9673, 0.9043], ["O", 0.4658, 0.2819, 0.7978], ["O", 0.9799, 0.2836, 0.8777], ["O", 0.9813, 0.5265, 0.6137], ["Mg", 0.1894, 0.7622, 0.8944], ["B", 0.2294, 0.3028, 0.7928], ["B", 0.4242, 0.5883, 0.6254], ["O", 0.822, 0.6865, 0.9611], ["O", 0.7214, 0.8318, 0.6161], ["B", 0.6625, 0.1956, 0.7548], ["B", 0.5311, 0.8959, 0.8756], ["B", 0.9245, 0.3407, 0.8944], ["O", 0.3325, 0.714, 0.9668], ["O", 0.9114, 0.0532, 0.8339], ["B", 0.2793, 0.9145, 0.8106], ["O", 0.7697, 0.4278, 0.8268], ["O", 0.1463, 0.8782, 0.6997], ["B", 0.0691, 0.5967, 0.7173], ["B", 0.6882, 0.8441, 0.9035], ["O", 0.2997, 0.1724, 0.6127], ["O", 0.0244, 0.7016, 0.6462], ["O", 0.4703, 0.1985, 0.6526], ["O", 0.6393, 0.9763, 0.8585], ["O", 0.6603, 0.8504, 0.9613], ["B", 0.4199, 0.6916, 0.6698], ["B", 0.6748, 0.0661, 0.7308], ["Mg", 0.8486, 0.3128, 0.7064], ["O", 0.2181, 0.9509, 0.8882], ["O", 0.5552, 0.839, 0.8987], ["O", 0.8555, 0.2086, 0.9639], ["O", 0.3268, 0.2212, 0.9086], ["B", 0.3119, 0.668, 0.7169], ["O", 0.7658, 0.4957, 0.9171], ["O", 0.9962, 0.4252, 0.8257], ["O", 0.8539, 0.0386, 0.7864], ["B", 0.5356, 0.1438, 0.9524], ["O", 0.2187, 0.3698, 0.963], ["B", 0.6819, 0.0999, 0.6247], ["B", 0.8833, 0.4268, 0.8267], ["B", 0.5873, 0.311, 0.6405], ["Mg", 0.2801, 0.2774, 0.7302], ["Mg", 0.6899, 0.633, 0.637], ["B", 0.0073, 0.1739, 0.695], ["B", 0.0161, 0.9914, 0.7214], ["B", 0.2642, 0.9017, 0.6866], ["O", 0.2483, 0.3322, 0.7676], ["O", 0.2542, 0.0982, 0.9508], ["O", 0.655, 0.4295, 0.6581], ["O", 0.4199, 0.5822, 0.6544], ["O", 0.2074, 0.3318, 0.615], ["O", 0.3071, 0.2864, 0.6537], ["B", 0.2678, 0.2603, 0.6254], ["O", 0.3957, 0.9796, 0.6954], ["B", 0.9113, 0.3303, 0.9499]]}, "definitions": "The barrier for holes is the channel's valence edge less the insulator's, and that for electrons is the insulator's conduction edge less the channel's. By our own rule, the glass's valence edge passes over one filled level for every 20 anions, which in oxides usually puts it 0.2 to 0.7 eV under the highest, and with nitrogen can put it further. Its conduction edge passes over up to as many empty levels that are spread over fewer than ten atoms.", "run_times": ["r²SCAN and HSE06 on the channel's crystal (4 atoms): 11 s on 16 vCPUs (Intel Xeon).", "melt, quench and vibrations of the glass with PET-MAD, 6 runs (134 atoms): 1,588 to 3,494 s each on 4 vCPUs (AMD EPYC, Intel Xeon).", "r²SCAN relaxation of the glass in the DFT code, 6 runs (134 atoms): 339 to 1,558 s each on 16 vCPUs (AMD EPYC, Intel Xeon).", "levels of the glass in the DFT code, once with HSE06 and twice with dielectric-dependent PBE0, 6 runs (134 atoms): 281 to 859 s each on 16 vCPUs (AMD EPYC, Intel Xeon).", "melt and quench of the insulator on the channel with PET-MAD, 10 runs (318 atoms): 852 to 3,114 s each on 16 vCPUs (AMD EPYC, Intel Xeon).", "r²SCAN relaxation of the stack in the DFT code, 10 runs (408 atoms): 630 to 1,819 s each on 16 vCPUs (AMD EPYC, Intel Xeon)."]}